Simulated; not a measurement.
{"formula": "Hf4GeC2Bi", "space_group": "P-6m2", "property": "optical response and colour of a metal", "method": {"name": "r²SCAN", "program": "dft", "known_error": "In our tests on 21 metals, its reflectance near 633 nm missed the measured one by 4 percentage points in the median, but by 19 to 28 in copper, TiN and AuAl₂, and in an earlier test by 38 in VN."}, "notes": ["The spectrum is that of independent particles, without local fields or spin–orbit coupling. The free electrons' damping isn't calculated, but taken as 0.1 eV. The transitions between bands are smeared by 0.1 eV, and their lifetimes, which would smooth peaks and dips, are left out.", "A reflectance is a flat surface's at normal incidence, and the colour is that of its mirror reflection in daylight. They and ε are means over polarisations. The film is free-standing and has that mean ε, and the sunlight is AM1.5G. The sphere is far smaller than the wavelength, and a value for a range is a mean over photon energy.", "The lowest plasmon is taken as the first energy at which ε₁ rises through zero with an ε₂ under 2, or under 5 if that zero is sharp. The strongest peak of energy loss can lie far higher."], "structure": {"cell": {"a": 3.364, "c": 13.862}, "sites": [["Hf", "2g", 0, 0, 0.3253], ["Hf", "2h", "1/3", "2/3", 0.1505], ["Ge", "1a", 0, 0, 0], ["C", "2i", "2/3", "1/3", 0.2393], ["Bi", "1d", "1/3", "2/3", 0.5]], "relaxed_in": "r²SCAN", "starting_structure": "a calculated one from the Open Quantum Materials Database"}, "values": {"unscreened_plasma_energy_of_free_electrons_eV": 5.43, "least_unscreened_plasma_energy_over_polarisations_eV": 2.61, "polarisation_of_plasmon_and_onset": "across c", "lowest_plasmon_eV": 7.84, "interband_onset_eV": null, "reflectance_percent": {"450 nm": 50, "550 nm": 53, "633 nm": 52, "650 nm": 52}, "permittivity_at_633_nm": {"ε1": -2.5, "ε2": 16}, "interband_ε2": {"0.5 eV": 48, "0.75 eV": 33, "1 eV": 28, "1.25 eV": 25, "1.5 eV": 22, "2 eV": 15, "3 eV": 11, "5 eV": 11}, "plasmonic_quality_−ε1/ε2_at_633_nm": 0.16, "colour_CIELAB": {"L*": 78, "a*": -2, "b*": 2, "C*": 3}, "sunlight_absorbed_by_an_opaque_piece_percent": 40, "daylight_through_a_10_nm_film_percent": 29, "width_of_hyperbolic_range_eV": 0.0, "absorption_of_a_small_sphere_in_water_um2_per_um3": {"400 to 700 nm": 17, "700 to 1350 nm": 5.7}, "mean_interband_ε2_from_800_to_2500_nm": 30}, "ground_state": {"method": "r²SCAN", "program": "dft", "energy_above_hull_meV_per_atom": 90, "magnetic_order": "none"}, "notes_on_the_results": {"notes": ["The free electrons' plasma energy is 5.43 eV (6.4 across c and 2.6 along c). The plasmon is given for light polarised across c, where the crystal conducts best. That polarisation's ε₁ first rises through zero at 3.56 eV, but with an ε₂ of 9.2 that is too damped to count as a plasmon. The lowest zero that is sharp, or has little loss, is the plasmon at 7.84 eV. By axis, the lowest plasmons are: 7.84 eV (a zero at 3.56 eV is too damped) across c and none under 8 eV (a zero at 1.06 eV is too damped) along c.", "Up to 8 eV, the mean ε₂ of the transitions between bands has a local peak of 13 at 4.7 eV. For light polarised across c, the ε₂ of the transitions between bands is already over 1 at 0.3 eV, the lowest energy that is looked at, so no onset is given. A clear window, in which it stays under 1 just above the plasmon, is looked for only where the plasmon lies under 5 eV.", "At 633 nm, by axis, ε is −6.3 + 19i across c and 5.2 + 9.1i along c. Depending on the polarisation, it reflects 60% across c and 34% along c, a contrast of 26 points.", "The absorption of a small sphere of it in water has no strong, clear peak between 0.5 and 5 eV, but rises to 50 μm² per μm³ by 5 eV. The sphere's plasmon needs ε₁ near −3.5 and a small ε₂.", "From 1.70 eV to 3.56 eV, ε₁ is negative for one polarisation and positive for another, and that is the widest of several such stretches. But to count as hyperbolic it has to be larger in size than ε₂ in both, and no such range is 0.05 eV wide. Within that stretch it comes nearest at 2.32 eV, where ε is −6.1 + 15i across c and 12 + 14i along c."]}, "run_times": {"this_property": ["r²SCAN single point with independent-particle optics (8 atoms, 676 k-points, 133 bands, k·p interpolation between the k-points): 2.1 min on 4 vCPUs (AMD EPYC)."]}}